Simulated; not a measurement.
{"material": "amorphous Si₆₈B₃₂ oxide", "family": "silicate glasses and oxynitrides", "design": {"base": "Si", "second": "B", "second_percent": 32, "third": null, "third_percent": 0, "fourth": null, "fourth_percent": 0, "nitrogen": 0}, "nominal_atomic_percent": {"B": 11.27, "O": 64.79, "Si": 23.94}, "method": "One cell of this glass, which learned potentials quenched from the melt and DFT then relaxed. One cell's values scatter about the glass's. Springs kept the hot anions from pairing. So fast a quench leaves more disorder than a real glass has, and the composition may really crystallise or unmix. VASP then calculated the cells in r²SCAN+rVV10 at one k-point, without spin. A cell counts as relaxed if no force is over 0.15 eV/Å. A learned potential proposes how the ions follow a strain or a field, and directions in which it slides are pinned. That can leave one cell's modulus a fifth too high. The moduli are Voigt's averages, an upper bound. Neighbours are counted within 1.32 times the cation's usual distance to its three nearest anions, and their means are over the cations. The mean bond length averages each kind of bond's median. The formation energy is from the elements' crystals and molecules, whose runs had their own cutoff and k-meshes, with no correction. The electrons' responses are plain r²SCAN's. The spectrum is of independent electrons on a finer mesh, with the empty bands raised by HSE06's shift. Tauc's line is fitted where α is 30,000 to 200,000 per cm, and no gap is given where it ends well below the cells' lowest transitions. The index is at 633 nm, from ε∞ in a finite field, with that spectrum's dispersion.", "check_against_measurements": {"summary": "Against measurements on dense films and bulk glasses of oxides and oxynitrides, this method's mean error, and its root-mean-square error in a change, were: density 1% low and 5% (45 cases); Young's modulus 18% low and 21% (29 cases); index 1% high and 3% (34 cases); dielectric constant κ 3% low and 37% (76 cases); Tauc gap 13% low and 23% (31 cases, and 1 with no value). Over amorphous materials of all sorts, they were 1% high and 2% for 50 bond lengths, and 1% high and 13% for 53 coordination numbers. No formation energy or thermal conductivity was compared.", "properties": {"density": {"bar": "met", "least_change_taken_as_resolved": "12%"}, "Young's modulus": {"bar": "missed, with an error in a change of 21% (23% among films), against a bar of 11% and 64% for predicting no change", "least_change_taken_as_resolved": "26%"}, "refractive index": {"bar": "missed, with an error in a change of 4.1% among films, against a bar of 3.5% and 19% for predicting no change", "least_change_taken_as_resolved": "7%"}, "dielectric constant κ": {"bar": "missed, with an error in a change of 37% (45% among films), against a bar of 15% and 90% for predicting no change", "least_change_taken_as_resolved": "57%"}, "Tauc gap": {"bar": "missed, with an error in a change of 23%, against a bar of 9% and 39% for predicting no change", "least_change_taken_as_resolved": "26%"}, "mean bond length": {"bar": "missed, with an error in a change of 2.7% among films, against a bar of 2% and 22% for predicting no change", "least_change_taken_as_resolved": "4%"}, "mean coordination number": {"bar": "missed, with an error in a change of 13% (15% among films), against a bar of 10% and 69% for predicting no change", "least_change_taken_as_resolved": "17%"}}}, "atoms_in_the_cell": {"B": 12, "O": 66, "Si": 24}, "density_g_per_cm3": 2.007, "youngs_modulus_gpa": 43.679, "mean_coordination": 3.667, "mean_bond_length_angstrom": 1.553, "formation_energy_ev_per_atom": -2.797, "static_dielectric_constant": 3.402, "refractive_index": 1.439, "tauc_gap_ev": 8.137, "bulk_modulus_gpa": 24.806, "shear_modulus_gpa": 18.101, "electronic_dielectric_constant": 2.051, "hse06_gap_between_levels_at_gamma_ev": 7.37, "failures": [], "structure_from_the_learned_potential": {"cubic_cell_side_angstrom": 11.545, "positions_angstrom": {"B": [[0.794, 6.936, 10.595], [6.658, 5.994, 6.272], [8.606, 7.622, 6.082], [4.051, 3.363, 5.177], [9.056, 4.72, 9.5], [2.266, 4.25, 4.033], [6.796, 4.602, 8.326], [8.822, 4.208, 0.225], [4.91, 5.767, 4.523], [4.66, 3.744, 9.313], [1.27, 6.444, 4.763], [11.1, 2.716, 6.583]], "O": [[6.365, 2.65, 0.693], [10.982, 3.549, 3.091], [2.111, 7.527, 4.931], [1.987, 3.76, 0.169], [1.344, 3.766, 9.147], [3.81, 4.549, 9.998], [1.781, 6.061, 10.297], [7.846, 6.586, 6.491], [7.306, 1.1, 10.186], [0.792, 8.14, 9.942], [8.885, 4.558, 1.539], [1.638, 1.952, 2.129], [6.004, 4.042, 9.274], [11.382, 1.093, 0.518], [11.397, 6.58, 11.533], [8.716, 5.129, 10.779], [2.814, 3.128, 4.651], [5.547, 0.665, 7.677], [11.092, 2.13, 7.849], [9.304, 8.12, 0.175], [4.137, 6.496, 3.639], [2.908, 0.801, 7.4], [11.427, 4.064, 6.775], [9.807, 0.516, 9.921], [10.408, 10.58, 5.959], [8.025, 0.729, 1.145], [2.276, 4.398, 2.681], [1.821, 5.205, 4.87], [8.16, 4.645, 8.484], [8.887, 2.596, 3.58], [5.811, 1.95, 3.321], [6.206, 5.065, 7.173], [9.168, 7.728, 4.834], [5.895, 6.415, 5.217], [7.053, 11.153, 3.348], [10.83, 2.075, 5.433], [8.846, 2.884, 11.401], [7.381, 9.749, 1.124], [1.367, 10.926, 1.955], [0.061, 8.599, 6.41], [4.777, 4.427, 4.7], [8.915, 8.535, 7.048], [3.983, 2.653, 1.519], [1.759, 10.088, 8.352], [9.891, 10.53, 0.491], [10.072, 7.039, 2.375], [4.157, 2.623, 8.736], [1.538, 10.79, 5.775], [9.176, 5.269, 4.012], [0.499, 10.706, 10.51], [0.289, 9.491, 3.832], [10.665, 9.679, 8.602], [4.565, 2.557, 6.145], [7.109, 0.951, 5.594], [11.504, 6.573, 4.483], [2.595, 8.648, 2.693], [3.799, 9.971, 6.777], [10.376, 4.428, 9.286], [0.265, 8.657, 1.361], [8.097, 10.067, 10.18], [4.84, 11.465, 4.748], [11.037, 0.845, 3.149], [5.489, 0.283, 1.364], [8.046, 11.445, 7.921], [4.487, 8.868, 4.559], [6.341, 10.075, 6.302]], "Si": [[5.36, 1.894, 1.738], [3.353, 7.899, 3.94], [10.29, 9.359, 7.07], [8.639, 9.582, 0.09], [0.579, 9.613, 9.334], [2.47, 10.816, 7.108], [11.474, 3.657, 8.396], [8.316, 11.545, 9.514], [10.777, 11.508, 11.098], [10.473, 2.166, 3.873], [4.285, 1.653, 7.461], [2.215, 4.511, 10.303], [10.628, 7.612, 0.981], [0.578, 0.79, 1.929], [4.866, 10.051, 5.577], [6.967, 11.184, 1.741], [6.803, 0.001, 6.892], [10.0, 6.67, 3.938], [2.47, 3.205, 1.6], [0.26, 9.885, 5.38], [6.217, 0.675, 4.26], [1.16, 9.408, 2.465], [7.626, 1.855, 0.046], [9.403, 4.053, 2.978]]}}, "structure_relaxed_by_dft": {"cubic_cell_side_angstrom": 11.545, "positions_angstrom": {"B": [[0.796, 6.944, 10.584], [6.629, 6.011, 6.304], [8.588, 7.64, 6.059], [4.03, 3.35, 5.18], [9.089, 4.742, 9.522], [2.239, 4.245, 4.047], [6.812, 4.622, 8.367], [8.85, 4.19, 0.236], [4.883, 5.761, 4.535], [4.686, 3.74, 9.332], [1.262, 6.454, 4.772], [11.129, 2.688, 6.598]], "O": [[6.36, 2.655, 0.68], [11.014, 3.515, 3.124], [2.11, 7.537, 4.936], [1.991, 3.784, 0.166], [1.375, 3.78, 9.138], [3.829, 4.555, 10.0], [1.797, 6.081, 10.283], [7.818, 6.617, 6.488], [7.284, 1.079, 10.177], [0.773, 8.151, 9.937], [8.921, 4.492, 1.561], [1.654, 1.947, 2.101], [6.034, 4.03, 9.309], [11.357, 1.098, 0.529], [11.398, 6.575, 11.519], [8.777, 5.141, 10.813], [2.787, 3.119, 4.66], [5.549, 0.656, 7.667], [11.124, 2.122, 7.883], [9.295, 8.114, 0.176], [4.119, 6.489, 3.638], [2.91, 0.801, 7.421], [11.452, 4.045, 6.774], [9.792, 0.516, 9.917], [10.408, 10.611, 5.938], [8.013, 0.732, 1.138], [2.251, 4.401, 2.692], [1.803, 5.21, 4.88], [8.174, 4.691, 8.519], [8.915, 2.553, 3.61], [5.813, 1.958, 3.318], [6.197, 5.09, 7.225], [9.15, 7.714, 4.809], [5.844, 6.416, 5.256], [7.038, 11.147, 3.339], [10.865, 2.036, 5.456], [8.826, 2.88, 11.361], [7.364, 9.753, 1.109], [1.38, 10.917, 1.915], [0.047, 8.617, 6.387], [4.756, 4.417, 4.704], [8.897, 8.579, 7.006], [3.988, 2.695, 1.526], [1.75, 10.09, 8.345], [9.875, 10.529, 0.489], [10.072, 6.998, 2.362], [4.182, 2.622, 8.748], [1.54, 10.804, 5.77], [9.202, 5.236, 4.032], [0.486, 10.716, 10.504], [0.3, 9.509, 3.817], [10.654, 9.685, 8.584], [4.551, 2.547, 6.147], [7.113, 0.945, 5.584], [11.496, 6.594, 4.49], [2.584, 8.63, 2.675], [3.794, 9.973, 6.769], [10.403, 4.438, 9.279], [0.246, 8.649, 1.357], [8.099, 10.053, 10.164], [4.833, 11.475, 4.746], [11.081, 0.816, 3.165], [5.473, 0.3, 1.36], [8.047, 11.438, 7.91], [4.473, 8.878, 4.543], [6.337, 10.07, 6.289]], "Si": [[5.354, 1.914, 1.735], [3.346, 7.897, 3.929], [10.279, 9.387, 7.047], [8.627, 9.575, 0.085], [0.566, 9.621, 9.327], [2.467, 10.821, 7.107], [11.5, 3.662, 8.399], [8.306, 11.535, 9.506], [10.761, 11.512, 11.098], [10.503, 2.126, 3.898], [4.288, 1.653, 7.47], [2.233, 4.531, 10.3], [10.62, 7.593, 0.974], [0.593, 0.784, 1.918], [4.859, 10.053, 5.566], [6.95, 11.186, 1.73], [6.803, 11.541, 6.882], [9.997, 6.654, 3.932], [2.466, 3.224, 1.599], [0.259, 9.908, 5.362], [6.215, 0.678, 4.252], [1.158, 9.406, 2.442], [7.612, 1.85, 0.029], [9.432, 4.013, 3.007]]}}, "run_times": ["melt and quench on the learned potential PET-MAD-S 1.6, 6 runs (97 to 102 atoms): 2,838 to 7,536 s each on 4 vCPUs (AMD EPYC, Intel Xeon).", "r²SCAN+rVV10 relaxation in VASP, 6 runs (97 to 102 atoms): 224 to 1,117 s each on 16 vCPUs (AMD EPYC, Intel Xeon).", "r²SCAN response to a field in VASP, 4 runs (97 to 102 atoms): 716 to 1,279 s each on 16 vCPUs (AMD EPYC, Intel Xeon).", "r²SCAN+rVV10 force constants in VASP, 4 runs (97 to 102 atoms): 377 to 779 s each on 16 vCPUs (AMD EPYC, Intel Xeon).", "r²SCAN+rVV10 elastic constants in VASP, 6 runs (97 to 102 atoms): 709 to 1,104 s each on 16 vCPUs (AMD EPYC, Intel Xeon).", "HSE06 levels in VASP, 4 runs (97 to 102 atoms): 144 to 156 s each on 16 vCPUs (AMD EPYC, Intel Xeon).", "r²SCAN optical spectrum in VASP, 4 runs (97 to 102 atoms): 311 to 654 s each on 16 vCPUs (AMD EPYC, Intel Xeon).", "r²SCAN response to a field in VASP (again, by damped steps, as the Born charges had missed their sum rule) (102 atoms): 1,024 s on 16 vCPUs (Intel Xeon)."]}